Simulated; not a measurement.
{"formula": "Sr3AlAs3", "space_group": "Cmce", "property": "vacancy", "of": {"defect": "Al vacancy", "charge": 0}, "method": {"name": "r²SCAN+rVV10 supercell, relaxed in a fixed cell", "program": "dft", "known_error": "In 25 pure metals the vacancy's energy was 0.3 eV from the measured one on average and up to 1.1 eV off, and five vacancies other than O's in compounds with a gap were 0.2 to 1.1 eV too low; no alloy or metallic compound was checked, and of magnetic compounds only two oxides, whose O vacancies were 0.3 and 0.9 eV too high."}, "notes": ["It is in a supercell of 84 atoms that repeats every 12.7 Å.", "In the compound the chemical potential of Al is at most its element's, and wherever it is lower, the vacancy costs less by as much.", "This functional tends to spread holes that may really be localised, with a distortion and a deep level, and no starting structure was made to localise a single one.", "Only the neutral defect was calculated, though in a crystal with a gap a charged one may cost less.", "The remaining notes are on the crystal's structure and ground state.", "The gap in r²SCAN+rVV10 is typically 20 to 30% too narrow, by our tests."], "caution": "Some of these results are doubtful; see the notes after them.", "values": {"formation_energy_with_its_atom_put_in_its_element_eV": 3.34, "the_same_with_no_atom_moved_eV": 4.12, "element_as": "fcc Al (space group Fm-3m)", "change_of_net_moment_muB": null}, "structure": {"cell": {"a": 19.129, "b": 6.564, "c": 12.688}, "sites": [["Sr", "8f", 0, 0.174, 0.1512], ["Sr", "16g", 0.1769, 0.1877, 0.8687], ["Al", "8d", 0.4153, 0, 0], ["As", "8f", 0, 0.2096, 0.3976], ["As", "16g", 0.1586, 0.2042, 0.6201]], "relaxed_in": "r²SCAN+rVV10", "starting_structure": "a measured one from the Crystallography Open Database"}, "ground_state": {"method": "r²SCAN+rVV10", "program": "dft", "energy_above_hull_meV_per_atom": 0, "magnetic_order": "none"}, "notes_on_the_results": {"notes": ["The energy with no atom moved is rough, since it adds the gain by relaxing as found on the relaxation's coarser k-points.", "Relaxing moves the nearest atoms: 4 As by 0.12 to 0.23 Å outwards.", "It has no moment in this cell, where both spins share an odd number of electrons equally, though a lone vacancy would have at least one unpaired. The crystal's gap in r²SCAN+rVV10 is 1.27 eV, and the vacancy leaves 3.0 holes in the valence band or near it. Electrons or holes crowd the band of so small a cell, and an estimate of that, 0.07 eV, has been taken off the energy.", "The final run's finer k-points raised the vacancy's energy by 0.13 eV, which is included. A learned potential (PET-OMat) gave DFT its first guess, and found no other low minimum by pushing the atoms around this vacancy. From the undistorted crystal, DFT reached the same energy. Six further starting structures for DFT had a new bond between two of the vacancy's anions, or one anion moved into the empty site. Those gave no clearly lower form. Also relaxed: the same site from a starting structure with bonded anions, 0.41 eV higher (its largest move is As's 0.65 Å and its shortest new contact is As–As at 2.82 Å).", "The remaining notes are on the crystal's structure and ground state.", "Learned potentials relaxed some other structures of this formula and put them higher, and DFT didn't calculate them, so one may still be lower."]}, "run_times": {"this_property": ["The learned potential PET-OMat, relaxations of a supercell with a vacancy (83 atoms, 1 defect position): 59 s on 16 vCPUs (AMD EPYC).", "r²SCAN+rVV10 relaxation in a fixed cell, 9 runs (2 k-points): from 25 s (84 atoms, 4 steps) to 1.8 min (83 atoms, 18 steps) on 16 vCPUs (AMD EPYC), summing to 8.5 min.", "r²SCAN+rVV10 single point, 19 runs: from 12 s (28 atoms, 24 k-points) to 54 s (83 atoms, 2 k-points, spin-polarised) on 16 vCPUs (AMD EPYC), summing to 12 min.", "r²SCAN+rVV10 single point (28 atoms, 6 k-points): 21 s on 4 vCPUs (AMD EPYC).", "Together these used 5.8 vCPU-hours.", "Its runs, timed or not, include those on the perfect crystal, but not any shared ones behind its element's energy."]}}